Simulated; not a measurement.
{"formula": "BeO", "space_group": "P6_3mc", "property": "the optical frequencies, with the atoms that move in each", "method": {"name": "lattice dynamics at Γ, starting from the crystal as relaxed in revTPSS", "program": "VASP 6.6.1", "run_in": "revTPSS", "as_run": ["VASP calculated the vibrations at Γ from displacements in revTPSS, for the relaxed crystal."], "in_general": "The harmonic frequencies at the zone centre of the primitive cell are calculated in the ground state's own method and magnetic order, for a metal or an insulator. They leave out the longitudinal shift, anharmonicity and the rest of the zone, so they can't show that a crystal is stable. Against 15 or more crystals' measurements, r²SCAN's and HSE06's highest frequency was typically 2 or 3% off, more if soft. Our DFT code gives the force constants, or VASP the forces on displaced atoms, from which our own scripts take them. The scripts impose the crystal's symmetry and the acoustic sum rule, and find the modes."}, "notes": ["VASP calculated the vibrations at Γ from displacements in revTPSS, for the relaxed crystal."], "structure": {"cell": {"a": 2.705, "c": 4.395}, "sites": [["Be", "2b", "1/3", "2/3", 0], ["O", "2b", "1/3", "2/3", 0.3776]], "relaxed_in": "revTPSS", "starting_structure": "a measured one from the Crystallography Open Database"}, "values": {"lowest_optical_vibration_at_Γ_in_cm⁻¹": 322, "highest_vibration_at_Γ_without_the_longitudinal_shift_in_cm⁻¹": 868}, "notes_on_the_results": {"notes": ["Optical vibrations at Γ in cm⁻¹, each with the element that has the largest share of its kinetic energy: 322 (×2, 67% O), 683 (64% Be), 685 (×2, 67% Be), 704 (96% O), 720 (×2, 64% Be), 868 (96% Be). In a polar crystal these are the transverse frequencies.", "Each element's frequency in cm⁻¹, if one of its atoms moved in every primitive cell, all in step, with the other atoms held, as a root mean square over sites and directions: Be 633 and O 499. That leaves out the forces between an atom and its own copies, the nearest 2.7 Å away, so an atom that moved alone could be far faster. The root mean square of all the frequencies at Γ, with the three acoustic ones as zero, is 570 cm⁻¹."]}, "run_times": {"this_calculation": ["VASP, revTPSS forces in one displaced cell for Γ phonons, 4 runs (4 atoms, 486 k-points): 21 to 22 s each on 16 vCPUs (AMD EPYC), summing to 85 s."]}}